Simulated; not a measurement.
{"reaction": "TiBr4 + SiH4 → TiHBr3 + SiH3Br", "what": "Exchange of Br in titanium tetrabromide with SiH4, giving the hydride and SiH3–Br, in the gas", "about": "Each species is calculated as one uncharged molecule in vacuum, in its lowest form found, whatever its form in a real solid, liquid or vapour. Molecules are chosen to fill series, and some have never been made.", "series": ["Exchange of Br in MBr4 with SiH4, giving the hydride and SiH3–Br, in the gas", "Exchange of X in TiX4 with SiH4, giving the hydride and SiH3–X, in the gas", "Exchange of Br in TiBr4 with a co-reactant, in the gas"], "method": {"program": "The DFT code, in Gaussian basis sets, with all electrons and scalar relativity (X2C).", "structures": "Shapes, conformers and spins were searched with the learned potential OrbMol-v2. The lowest few of each spin were then relaxed in PBE0-D3(BJ), which also gave the harmonic vibrations. That used x2c-TZVPPall on C and H, and the energies' basis on other atoms.", "energies": "Single points on those structures, each with a search for lower electronic states, in x2c-TZVPPall (quadruple zeta from K on) with added diffuse functions, and with no counterpoise correction. Open shells are unrestricted, and so is a singlet where that lowers it. Each species has the spin that is lowest in ωB97M-V, which is the main method. ωB97M(2) is a double hybrid.", "CCSD(T)": "On restricted Hartree–Fock orbitals, in x2c-TZVPPall, plus MP2's change on going to x2c-QZVPPall with added diffuse functions. Hf to Hg instead have cc-pwCVTZ-PP and cc-pwCVQZ-PP, with core potentials. The valence is correlated, with any shells just under it, and the rest is frozen. It isn't extrapolated to a complete basis.", "thermal_terms": "An ideal gas at 1 bar, of rigid rotors with PBE0-D3(BJ)'s unscaled harmonic vibrations. The entropy of modes under about 100 cm⁻¹ is damped by Grimme's formula. Only one conformer counts, so entropies and free energies of floppy molecules are rough. All the methods share these terms, and the spin–orbit shift.", "charges_and_bond_orders": "Intrinsic charges and spin populations come from the DFT code's own form of intrinsic atomic orbitals, and bond orders are Wiberg–Mayer indices in similar orbitals.", "spin_orbit_coupling": "Only degenerate radicals' first-order lowering is counted, from their PBE0 orbitals, or for a free atom from the DFT code's built-in PBE atom."}, "check_against_measurements": "This reaction counts as unchecked, as the check had too few cases like it. On 30 measured exchange enthalpies (nearly all the mean, per ligand, of replacing all of a centre's halides, methyls or hydrides with HF or water), ωB97M-V is off by a mean of 5 kJ/mol (11%), and passes the marks that were set beforehand.", "check_of_the_search": "Of 139 random reactions that were searched again, with 2.5 times the effort and other random starts, 0 of 263 species and 2 of 32 saddles came out over 4 kJ/mol lower. The largest fall in a barrier was 41 kJ/mol (13%). The reaction enthalpies moved by a mean of 0.1 kJ/mol (0.04%). That leaves out 1 whose repeat hadn't ended.", "products_less_reactants": {"enthalpy_at_298_K_kJ_per_mol": {"ωB97M-V": 80.8, "PBE0-D3(BJ)": 96.1, "r²SCAN-D4": 107.6, "ωB97M(2)": 108.2, "CCSD(T)": 98.0}, "agreement": "The 5 values agree on its sign. They span 27 kJ/mol, or 34% of ωB97M-V's.", "its_parts_kJ_per_mol": {"ωB97M-V electronic energy": 83.7, "spin–orbit shift": 0.0, "PBE0-D3(BJ) zero-point energy": -0.5, "heating to 298 K": -2.4}, "PBE0-D3(BJ)_entropy_at_298_K_J_per_mol_K": 36, "ωB97M-V_Gibbs_energy_at_1_bar_kJ_per_mol": {"298 K": 70, "500 K": 62, "700 K": 53}, "D3(BJ)_dispersion's_part_of_PBE0's_value_kJ_per_mol": 4.3}, "barrier": {"path": "One step, in the reactant's spin, in which one molecule of silane passes a hydrogen to the centre and takes the ligand, through a four-membered ring. No other mechanism was searched, and one may be faster.", "search": "It's the lowest found in 16 tries with the learned potential OrbMol-v2, refined in PBE0-D3(BJ). It was followed downhill to both sides in PBE0-D3(BJ) too.", "check_against_measurements": "This kind of step is unchecked, as the check had no such case. A check on 9 measured activation energies (of β-hydride elimination from alkyls of B, Al and Ga, and of the decay of SiH4, Si2H6 and GeH4) missed its marks, as only 5 gave a saddle in PBE0. With ωB97M-V added for such saddles, 9 of the same cases give one, and ωB97M-V is off by a mean of 10 kJ/mol (6.3%), and most on Si2H6, whose saddle lies under its products. Its changes between like molecules are 83% off, and too few are clear for a verdict.", "from_the_separate_reactants_to_the_saddle_without_tunnelling": {"enthalpy_at_298_K_kJ_per_mol": {"ωB97M-V": 123.2, "PBE0-D3(BJ)": 109.4, "r²SCAN-D4": 119.8, "ωB97M(2)": 128.8, "CCSD(T)": 123.3}, "agreement": "The 5 values agree on its sign. They span 19 kJ/mol, or 16% of ωB97M-V's.", "its_parts_kJ_per_mol": {"ωB97M-V electronic energy": 121.5, "spin–orbit shift": 0.0, "PBE0-D3(BJ) zero-point energy": 3.7, "heating to 298 K": -2.0}, "PBE0-D3(BJ)_entropy_at_298_K_J_per_mol_K": -122, "ωB97M-V_Gibbs_energy_at_1_bar_kJ_per_mol": {"298 K": 160, "500 K": 186, "700 K": 213}, "D3(BJ)_dispersion's_part_of_PBE0's_value_kJ_per_mol": -16.5}, "saddle_in_PBE0-D3(BJ)": {"imaginary_wavenumber_cm⁻¹": 159, "breaking": [{"bond": "Si–H", "length_Å": 1.679, "order": 0.42}, {"bond": "Ti–Br", "length_Å": 2.538, "order": 0.61}], "forming": [{"bond": "Ti–H", "length_Å": 1.779, "order": 0.36}, {"bond": "Br–Si", "length_Å": 2.494, "order": 0.51}], "moving_hydrogen's_intrinsic_charge_e": -0.24, "centre's_intrinsic_charge_e": 1.05, "atoms_Å": "Ti 0.000 0.000 0.000; Br 1.757 -0.254 -1.484; Br -0.166 2.309 0.433; Br 0.439 -0.361 2.474; Br -2.030 -0.609 -0.932; Si 0.540 -2.707 1.631; H 0.183 -1.743 0.302; H 0.897 -3.080 3.030; H 1.688 -3.186 0.820; H -0.763 -3.368 1.373"}}, "rates": {"method": "Transition-state theory for this one path, with no tunnelling or recrossing, for a free precursor molecule in 100 Pa of the co-reactant. It's capped where the step or its reverse would outrun the collisions of hard spheres 5 Å across. It's the forward rate alone, in the high-pressure limit, so a small molecule at a reactor's pressure can be far slower, and a surface far faster. The rates aren't checked against measurements, and an error of 10 kJ/mol changes one 8-fold at 300 °C. The methods share their entropies, whose error can be tenfold too, and isn't in the spread.", "200 °C": {"log10_of_the_rate_per_s": {"ωB97M-V": -10.2, "PBE0-D3(BJ)": -8.6, "r²SCAN-D4": -9.8, "ωB97M(2)": -10.8, "CCSD(T)": -10.2}, "spread_across_methods_in_powers_of_ten": 2.1, "in_ωB97M-V": {"set_by": "the saddle", "ΔH_kJ_per_mol": 124, "log10_of_the_prefactor_of_exp(−ΔH/RT)_per_s": 3.5}}, "300 °C": {"log10_of_the_rate_per_s": {"ωB97M-V": -7.8, "PBE0-D3(BJ)": -6.5, "r²SCAN-D4": -7.5, "ωB97M(2)": -8.3, "CCSD(T)": -7.8}, "spread_across_methods_in_powers_of_ten": 1.8, "in_ωB97M-V": {"set_by": "the saddle", "ΔH_kJ_per_mol": 125, "log10_of_the_prefactor_of_exp(−ΔH/RT)_per_s": 3.6}}, "400 °C": {"log10_of_the_rate_per_s": {"ωB97M-V": -6.1, "PBE0-D3(BJ)": -5.0, "r²SCAN-D4": -5.8, "ωB97M(2)": -6.5, "CCSD(T)": -6.1}, "spread_across_methods_in_powers_of_ten": 1.5, "in_ωB97M-V": {"set_by": "the saddle", "ΔH_kJ_per_mol": 125, "log10_of_the_prefactor_of_exp(−ΔH/RT)_per_s": 3.6}}}, "species": [{"species": "TiBr4", "name": "titanium tetrabromide", "formula": "Br4Ti", "spin": "singlet", "starts_relaxed": {"by the learned potential": 16, "by DFT, until clearly higher": 3}, "in_PBE0-D3(BJ)": {"bonds_to_the_centre": [{"ligand": "Br", "count": 4, "distances_Å": {"Ti–Br": 2.311}, "bond_order": 1.12, "relaxed_force_constant_N_per_m": 223, "ligand's_intrinsic_charge_e": -0.26}], "angles_degrees": {"Br–Ti–Br": [109, 110]}, "centre's_charge_e": {"intrinsic": 1.04, "Bader": 1.91}, "dipole_moment_D": 0.0, "highest_filled_level_eV": -8.73, "orbital_gap_eV": 5.1, "zero_point_energy_kJ_per_mol": 11.0, "entropy_at_298_K_J_per_mol_K": 387, "strongest_harmonic_infrared_bands_[cm⁻¹,km/mol]": [[399, 279]], "atoms_Å": "Ti 0.000 0.000 0.000; Br 1.681 -1.258 -0.967; Br 0.692 2.196 0.197; Br -0.484 -0.845 2.096; Br -1.889 -0.092 -1.327"}}, {"species": "SiH4", "name": "silane", "formula": "H4Si", "smiles": "[SiH4]", "spin": "singlet"}, {"species": "TiHBr3", "name": "tribromohydridotitanium", "formula": "HBr3Ti", "spin": "singlet", "starts_relaxed": {"by the learned potential": 16, "by DFT, until clearly higher": 3}, "in_PBE0-D3(BJ)": {"bonds_to_the_centre": [{"ligand": "H", "count": 1, "distances_Å": {"Ti–H": 1.659}, "bond_order": 0.87, "relaxed_force_constant_N_per_m": 192, "ligand's_intrinsic_charge_e": -0.21}, {"ligand": "Br", "count": 3, "distances_Å": {"Ti–Br": 2.309}, "bond_order": 1.11, "relaxed_force_constant_N_per_m": 222, "ligand's_intrinsic_charge_e": -0.28}], "angles_degrees": {"Br–Ti–Br": [116], "Br–Ti–H": [102]}, "centre's_charge_e": {"intrinsic": 1.06, "Bader": 1.88}, "dipole_moment_D": 0.32, "highest_filled_level_eV": -8.8, "orbital_gap_eV": 5.4, "zero_point_energy_kJ_per_mol": 24.6, "entropy_at_298_K_J_per_mol_K": 365, "strongest_harmonic_infrared_bands_[cm⁻¹,km/mol]": [[259, 4], [376, 108], [518, 129], [1835, 112]], "atoms_Å": "Ti 0.000 0.000 0.000; H -0.196 1.140 -1.189; Br 1.183 1.172 1.600; Br 1.174 -1.651 -1.109; Br -2.186 -0.513 0.543"}}, {"species": "SiH3Br", "name": "bromosilane", "formula": "H3BrSi", "spin": "singlet", "starts_relaxed": {"by the learned potential": 16, "by DFT, until clearly higher": 3}, "in_PBE0-D3(BJ)": {"bonds_to_the_centre": [{"ligand": "H", "count": 3, "distances_Å": {"Si–H": 1.48}, "bond_order": 0.94, "relaxed_force_constant_N_per_m": 290, "ligand's_intrinsic_charge_e": -0.11}, {"ligand": "Br", "count": 1, "distances_Å": {"Si–Br": 2.217}, "bond_order": 0.96, "relaxed_force_constant_N_per_m": 234, "ligand's_intrinsic_charge_e": -0.28}], "angles_degrees": {"Br–Si–H": [108], "H–Si–H": [111]}, "centre's_charge_e": {"intrinsic": 0.62, "Bader": 2.69}, "dipole_moment_D": 1.25, "highest_filled_level_eV": -8.46, "orbital_gap_eV": 7.8, "zero_point_energy_kJ_per_mol": 67.2, "entropy_at_298_K_J_per_mol_K": 263, "strongest_harmonic_infrared_bands_[cm⁻¹,km/mol]": [[428, 40], [921, 284], [942, 96], [2240, 58], [2255, 161]], "atoms_Å": "Si 0.000 0.000 0.000; H -0.192 -1.029 -1.046; H -1.290 0.641 0.340; H 0.618 -0.595 1.205; Br 1.367 1.556 -0.791"}}], "run_times": ["search over shapes, conformers and spins, with the learned potential OrbMol-v2, 4 runs (5 atoms): 10 to 13 s each on 4 vCPUs (AMD EPYC).", "PBE0-D3(BJ) relaxations and vibrations, in the DFT code, 4 runs (5 atoms): 10 to 389 s each on 4 vCPUs (AMD EPYC).", "single points in four functionals, with PBE0's charges and bond orders, in the DFT code, 4 runs (5 atoms): 12 to 121 s each on 4 vCPUs (AMD EPYC).", "CCSD(T) in a triple-zeta basis, and MP2 in a quadruple-zeta one, in the DFT code, 3 runs (5 to 10 atoms): 26 to 282 s each on 16 vCPUs (AMD EPYC).", "CCSD(T) in a triple-zeta basis, and MP2 in a quadruple-zeta one, in the DFT code, 2 runs (5 atoms): 5 to 7 s each on 4 vCPUs (AMD EPYC).", "search for the saddle point, with the learned potential OrbMol-v2 (10 atoms): 106 s on 4 vCPUs (AMD EPYC).", "PBE0-D3(BJ) saddle search and vibrations, in the DFT code (10 atoms): 1,074 s on 8 vCPUs (AMD EPYC).", "single points in four functionals, with PBE0's charges and bond orders, in the DFT code (10 atoms): 116 s on 8 vCPUs (AMD EPYC)."]}